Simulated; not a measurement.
{"formula": "Zr4AlC3", "space_group": "P6_3/mmc", "property": "surface energy and work function", "of": {"face": "(1 0 -1 1)", "terminations": ["Zr, with C (out of ZrC) at 1.09 Å, Al at 1.65 Å, Zr at 2.22 Å, Zr at 2.34 Å, Zr at 2.87 Å, C at 3.16 Å, C at 3.32 Å, ZrC at 3.96 Å, Zr at 4.43 Å, Al at 4.52 Å, C at 4.76 Å and Zr at 5.09 Å beneath it as cut", "Al, with Zr at 0.69 Å, Zr at 1.23 Å, C at 1.51 Å, ZrC at 2.31 Å, Al at 2.88 Å, C at 3.11 Å, Zr at 3.44 Å, Zr at 3.56 Å, Zr (out of ZrC) at 3.92 Å, Zr at 4.10 Å, C at 4.39 Å, C at 4.55 Å, C at 4.71 Å and ZrC at 5.19 Å beneath it as cut"]}, "method": {"name": "r²SCAN on a slab", "program": "dft", "known_error": "In our r²SCAN tests, work functions were 0.2 eV too low on average and up to 0.7 (37 faces of 16 crystals), and five elements' mean surface energies within 21% of measurement; compounds' are untested."}, "notes": ["The surface stress is rough: in our test on one face of a metal, it went from 0.8 to 1.9 N/m with the mesh and the thickness.", "The cut isn't flat, but goes round some atoms.", "The cut breaks 32.9 Zr–Zr (3.26 to 3.34 Å), 14.1 Zr–C (2.25 to 2.43 Å) and 5.9 Zr–Al (3.06 Å) bonds per nm², for the two new faces together.", "The slab's two sides differ, so its energy and stress are their means, and any pair of numbers is in the order of the terminations.", "The slab is bare and stoichiometric. A learned potential (PET-OMat) chose its cut and starting positions, from which r²SCAN relaxed it, with its middle held. A reconstruction may have been missed, and no other thickness was tried."], "caution": "Some of these results are doubtful; see the notes after them.", "values": {"mean_surface_energy_J_per_m2": 2.1, "work_function_eV": [3.26, 3.42], "mean_tensile_surface_stress_averaged_over_directions_N_per_m": 2.0, "outer_atoms_move_out_from_slab_middle_A": [{"Zr": -0.31}, {"Al": -1.17}]}, "structure": {"cell": {"a": 3.341, "c": 25.3}, "sites": [["Zr", "4e", 0, 0, 0.1562], ["Zr", "4f", "1/3", "2/3", 0.0519], ["Al", "2c", "1/3", "2/3", 0.25], ["C", "2a", 0, 0, 0], ["C", "4f", "1/3", "2/3", 0.61]], "relaxed_in": "r²SCAN", "starting_structure": "a calculated one, made by putting other elements into a structure from the Materials Project or the Crystallography Open Database and relaxing it with the learned potential PET-OMat", "slab": {"atoms": 64, "thickness_A": 11.5, "surface_cell": {"a": 3.34, "b": 25.52, "gamma": 86.2}}}, "ground_state": {"method": "r²SCAN", "program": "dft", "energy_above_hull_meV_per_atom": 16, "magnetic_order": "none"}, "notes_on_the_results": {"notes": ["Relaxing moves Al atoms by up to 1.2 Å, so the values are of a face that has rearranged, and may no longer end as it was cut."]}, "run_times": {"this_property": ["The learned potential PET-OMat, first guess at the structure, which DFT may not use (16 atoms): 10 s on 4 vCPUs (AMD EPYC).", "The learned potential PET-OMat, screening and relaxations of candidate slabs, 4 runs: from 42 s (at most 112 atoms, 1 face) to 3.5 min (at most 200 atoms, 4 faces) on 16 vCPUs (AMD EPYC), summing to 7.5 min.", "r²SCAN relaxation in a fixed cell (16 atoms, 121 k-points, cell with vacuum, 4 steps): 37 s on 4 vCPUs (Intel Xeon Platinum 8488C).", "r²SCAN relaxation in a fixed cell, 2 runs (64 atoms, 22 k-points, cell with vacuum): 2.1 min (7 steps) and 6.1 min (6 steps) on 16 vCPUs.", "r²SCAN single point, 4 runs (16 atoms): from 14 s (867 k-points) to 5.5 min (1,173 k-points) on 4 vCPUs, summing to 7.8 min.", "r²SCAN single point, 2 runs (64 atoms, 51 k-points, cell with vacuum): 5 to 9 s each on one H100 GPU.", "Together these used 4.8 vCPU-hours and 14 s of an H100.", "These runs were for 3 cuts of its faces together."]}}